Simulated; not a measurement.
{"formula": "HfIn2", "space_group": "Cmmm", "property": "optical response and colour of a metal", "method": {"name": "r²SCAN", "program": "dft", "known_error": "In our tests on 21 metals, its reflectance near 633 nm missed the measured one by 4 percentage points in the median, but by 19 to 28 in copper, TiN and AuAl₂, and in an earlier test by 38 in VN."}, "notes": ["The spectrum is that of independent particles, without local fields or spin–orbit coupling. The free electrons' damping isn't calculated, but taken as 0.1 eV. The transitions between bands are smeared by 0.1 eV, and their lifetimes, which would smooth peaks and dips, are left out.", "A reflectance is a flat surface's at normal incidence, and the colour is that of its mirror reflection in daylight. They and ε are means over polarisations. The film is free-standing and has that mean ε, and the sunlight is AM1.5G. The sphere is far smaller than the wavelength, and a value for a range is a mean over photon energy.", "The lowest plasmon is taken as the first energy at which ε₁ rises through zero with an ε₂ under 2, or under 5 if that zero is sharp. The strongest peak of energy loss can lie far higher. Over 8 eV ε₁ often grazes zero, so the plasmon can be many eV wide, and another zero could have counted. Its energy hasn't been tested against measurement."], "structure": {"cell": {"a": 4.314, "b": 13.551, "c": 4.465}, "sites": [["Hf", "4i", 0, 0.3433, 0], ["In", "2a", 0, 0, 0], ["In", "2c", 0.5, 0, 0.5], ["In", "4j", 0, 0.1756, 0.5]], "relaxed_in": "r²SCAN", "starting_structure": "a calculated one from the Open Quantum Materials Database"}, "values": {"unscreened_plasma_energy_of_free_electrons_eV": 3.93, "least_unscreened_plasma_energy_over_polarisations_eV": 3.2, "polarisation_of_plasmon_and_onset": "along b", "lowest_plasmon_eV": 13.11, "interband_onset_eV": null, "reflectance_percent": {"450 nm": 58, "550 nm": 58, "633 nm": 57, "650 nm": 56}, "permittivity_at_633_nm": {"ε1": 4.9, "ε2": 29}, "interband_ε2": {"0.5 eV": 53, "0.75 eV": 40, "1 eV": 33, "1.25 eV": 30, "1.5 eV": 28, "2 eV": 29, "3 eV": 20, "5 eV": 10}, "colour_CIELAB": {"L*": 81, "a*": 0, "b*": 0, "C*": 0}, "sunlight_absorbed_by_an_opaque_piece_percent": 41, "daylight_through_a_10_nm_film_percent": 16, "width_of_hyperbolic_range_eV": 0.0, "absorption_of_a_small_sphere_in_water_um2_per_um3": {"400 to 700 nm": 11, "700 to 1350 nm": 4.4}, "mean_interband_ε2_from_800_to_2500_nm": 35}, "ground_state": {"method": "r²SCAN", "program": "dft", "energy_above_hull_meV_per_atom": 28, "magnetic_order": "none"}, "notes_on_the_results": {"notes": ["The free electrons' plasma energy is 3.93 eV (4.2 along a, 4.3 along b and 3.2 along c). The plasmon is given for light polarised along b, where the crystal conducts best. That polarisation's ε₁ first rises through zero at 1.10 eV, but with an ε₂ of 31 that is too damped to count as a plasmon. The lowest zero that is sharp, or has little loss, is the plasmon at 13.11 eV.", "For light polarised along b, the ε₂ of the transitions between bands is already over 1 at 0.3 eV, the lowest energy that is looked at, so no onset is given. A clear window, in which it stays under 1 just above the plasmon, is looked for only where the plasmon lies under 5 eV.", "At 633 nm, depending on the polarisation, it reflects 55% along a, 61% along b and 55% along c, a contrast of 6 points.", "The absorption of a small sphere of it in water has no strong, clear peak between 0.5 and 5 eV, but rises to 53 μm² per μm³ by 5 eV. The sphere's plasmon needs ε₁ near −3.5 and a small ε₂.", "From 2.05 eV to 2.81 eV, ε₁ is negative for one polarisation and positive for another, and that is the widest of several such stretches. But to count as hyperbolic it has to be larger in size than ε₂ in both, and no such range is 0.05 eV wide. Within that stretch it comes nearest at 2.56 eV, where ε is 1.1 + 23i along a, −6.3 + 25i along b and 2.1 + 23i along c."]}, "run_times": {"this_property": ["r²SCAN single point with independent-particle optics (6 atoms, 480 k-points, 240-point k-mesh for the optics, 101 bands, k·p interpolation between the k-points): 77 s on 4 vCPUs (Intel Xeon)."]}}